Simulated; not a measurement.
{"formula": "RbLiF2", "space_group": "C2/c", "property": "relaxed structure and formation energy", "method": {"name": "r²SCAN", "program": "dft", "known_error": "On oxides and halides in our tests, it missed measured formation enthalpies by 0.07 eV per atom and volumes by 1% on average. Its competing phases and elements may have used any of our builds. Put on one zero, their energies agreed within 0.13 meV per atom in nine of ten, but about one magnetic run in fifty ended in another state."}, "notes": ["A learned potential took the relaxation's first steps, and DFT finished it. No distortion of lower symmetry was looked for, except any that an order of spins or orbitals brings, so the crystal may be unstable against one.", "The hull is built from a list of measured and predicted phases of these elements, in the same method. Most of those were relaxed by a learned potential and then loosely by DFT, which in a few left the potential's cell as it was.", "A label such as F1 counts that element's sites, in the structure's order.", "The formation energy is relative to bcc Rb, bcc Li and F₂ molecules.", "Our list of phases has no other structure of this formula, so none was compared.", "The gap of a halide in r²SCAN is typically 25 to 35% too narrow, by our tests."], "values": {"formation_energy_eV_per_atom": -3.017, "energy_above_hull_meV_per_atom": 4, "cohesive_energy_eV_per_atom": 4.04, "band_gap_eV": 7.31, "gap_is_direct": false, "least_direct_gap_eV": 7.32, "density_g_per_cm3": 3.48, "volume_Å3_per_atom": 15.56, "magnetic_order": "none", "dimensions_of_bonding": 3, "is_polar": false, "nearest_neighbours_Å": {"Li–F": 1.8, "Rb–F": 2.82}, "neighbours": {"Rb": "8 F at 2.82 to 3.09 Å", "Li": "4 F at 1.80 to 1.87 Å [LiF₄ tetrahedron, angles 98 to 121°]", "F1": "2 Li at 1.80 Å (171° apart) and 4 Rb (2 at 2.98 and 2 at 3.09 Å)", "F2": "2 Li at 1.83 Å (118° apart) and 4 Rb (2 at 2.93 and 2 at 2.95 Å)", "F3": "2 Li at 1.85 and 1.87 Å (82° apart) and 4 Rb (2 at 2.82, 1 at 2.83 and 1 at 3.06 Å)"}, "shortest_distances_of_other_pairs_Å": {"Li–Li": 2.45, "Rb–Li": 3.26, "Rb–Rb": 3.61}, "lowest_mixture_of_other_formulas": [{"formula": "LiF", "space_group": "Fm-3m", "share_of_atoms": 0.5, "formation_energy_eV_per_atom": -3.171, "structure_is_from": "the Materials Project"}, {"formula": "RbF", "space_group": "Fm-3m", "share_of_atoms": 0.5, "formation_energy_eV_per_atom": -2.87, "structure_is_from": "the Materials Project"}], "energy_above_that_mixture_meV_per_atom": 4}, "measured": ["Measured at an unlisted temperature: a = 5.830 Å, b = 11.160 Å, c = 7.860 Å and β = 94.91° (Burns and Busing, Inorganic Chemistry 4, 1510, 1965; COD 4343819). The relaxed volume is 2.3% smaller. Only the cell is compared, since that entry's coordinates are uncertain.", "Measured: volume 15.92 Å³/atom (diffraction)."], "structure": {"cell": {"a": 5.784, "b": 11.101, "c": 7.797, "beta": 96.1}, "sites": [["Rb", "8f", 0.2322, 0.0909, 0.4319], ["Li", "8f", 0.2429, 0.1982, 0.8608], ["F", "4e", 0, 0.3139, 0.25], ["F", "4e", 0, 0.8862, 0.25], ["F", "8f", 0.2096, 0.3607, 0.9159]], "relaxed_in": "r²SCAN", "before_relaxation": {"source": "a calculated one from the Materials Project", "space_group": "C2/c", "cell": {"a": 5.766, "b": 11.07, "c": 7.787, "beta": 96.18}, "sites": [["Rb", "8f", 0.2321, 0.091, 0.4318], ["Li", "8f", 0.2424, 0.1989, 0.8605], ["F", "4e", 0, 0.3122, 0.25], ["F", "4e", 0, 0.8857, 0.25], ["F", "8f", 0.2083, 0.3607, 0.9165]]}}, "notes_on_the_results": {"notes": ["Through its 4 F, Li shares an edge with 1 Li, and corners with 2 Li (Li–F–Li 118 to 171°). That count leaves out Rb.", "The relaxed crystal is itself among the listed phases, one from the Materials Project, and the Materials Project or the COD lists a sample in its space group.", "No moments survive from a start with parallel spins.", "The band gap is indirect, from a point near k = (0.14, 0.05, −0.21) to Γ. At their nearest, the two edges' k-points lie 0.22 Å⁻¹ apart. The least direct gap lies at Γ. Here k is in the reciprocal axes of the conventional cell."]}, "run_times": {"relaxation_and_ground_state": ["The learned potential PET-MAD, first guess at the structure, which DFT may not use (16 atoms): 10 s on 4 vCPUs (Intel Xeon).", "r²SCAN single point (16 atoms, 45 k-points, spin-polarised): 15 s on 4 vCPUs (AMD EPYC).", "r²SCAN single point (16 atoms, 160 k-points): 9 s on 16 vCPUs (AMD EPYC).", "r²SCAN relaxation (16 atoms, 45 k-points, 4 steps): 6 s on 16 vCPUs (AMD EPYC).", "r²SCAN single point with band energies (16 atoms, 45 k-points, bands at 109 k-points): 7 s on 16 vCPUs (AMD EPYC).", "r²SCAN single point with band energies (16 atoms, 45 k-points, bands at 32 k-points): 13 s on 4 vCPUs (AMD EPYC).", "Together these used 8.4 vCPU-minutes."]}}